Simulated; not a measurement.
{"formula": "La2Te2S", "space_group": "Cmc2_1", "property": "orbital make-up of the electronic states", "method": {"name": "r²SCAN+rVV10, with Löwdin's projections of the states", "program": "our DFT code", "known_error": "In our tests on 61 crystals, our DFT code and VASP agreed within 0.05 eV on a centre and 1 point on a share nine times in ten, but another choice of orbitals often changes a share by 10 to 60% of itself, and typically moves a centre by 0.1 eV, or by 0.3 for an early metal's d and 0.7 for a metal's p."}, "notes": ["Our DFT code projects the states on free atoms' orbitals, made orthogonal by Löwdin's method, and our own script averages over energy, so counts and shares are approximate.", "A shell's centre is the mean energy of the middle 80% of its filled states, over all its element's atoms, and its marks are the means around their 10% and 90% points. Its count includes its share of the bonds, so a formally empty shell has one too.", "Energies are from the valence-band top, and states are counted down to −12 eV, or −17 for La 5d, Te 5s, Te 5p and S 3p. A shell may have gaps between its marks, so its centre is a mean and needn't be a level. Weight in a distant band can pull a mark far out, and the centre too.", "The shares of the highest filled and the lowest empty state are means over any states that are degenerate with them. Those within 0.3 eV can differ, since a flatter band nearby can outweigh that state.", "The rest of the states lies in shells that aren't named, such as most elements' outer s, or in no orbital, as between the atoms. Most metals' empty p shells aren't projected on, so their neighbours' counts and shares take in part of that weight.", "The d shell of La is wide enough to take in part of the neighbours' states, so its weight in the filled states can be too high.", "The f shell of La is empty in the free atom, so its count is mixed in from other states, and its weight in the filled states depends much on the projection.", "r²SCAN puts the empty f levels of La too low, so their share of the lowest empty states can be too high.", "These states are calculated without spin–orbit coupling, which would split Te 5p.", "The remaining notes are on the crystal's structure and ground state.", "The gap in r²SCAN+rVV10 is typically 20 to 30% too narrow, by our tests.", "With spin–orbit coupling a gap in r²SCAN+rVV10 is usually too narrow, so it needn't be nearer the real one than the gap without."], "structure": {"cell": {"a": 4.541, "b": 17.77, "c": 8.223}, "sites": [["La", "4a", 0, 0.0514, 0], ["La", "4a", 0, 0.3228, 0.0772], ["Te", "4a", 0, 0.3023, 0.4709], ["Te", "4a", 0, 0.4501, 0.8037], ["S", "4a", 0, 0.0955, 0.6607]], "relaxed_in": "r²SCAN+rVV10", "starting_structure": "a calculated one from the Alexandria database"}, "values": {"filled_shells": {"La 5d": {"electrons_per_atom": 1.8, "centre_eV": null, "lower_mark_eV": null, "upper_mark_eV": -0.7}, "La 4f": {"electrons_per_atom": 0.2, "centre_eV": -1.18, "lower_mark_eV": -3.9, "upper_mark_eV": -0.2}, "Te 5s": {"electrons_per_atom": 1.7, "centre_eV": -9.89, "lower_mark_eV": -10.2, "upper_mark_eV": -9.7}, "Te 5p": {"electrons_per_atom": 4.6, "centre_eV": -1.48, "lower_mark_eV": -2.9, "upper_mark_eV": -0.3}, "S 3p": {"electrons_per_atom": 4.7, "centre_eV": -2.26, "lower_mark_eV": -3.3, "upper_mark_eV": -0.7}}, "shares_within_0.3_eV_of_the_valence_band_top_percent": {"Te 5p": 71, "S 3p": 13, "La 5d": 9, "La 4f": 5, "the rest": 3}, "shares_within_0.3_eV_of_the_conduction_band_bottom_percent": {"La 5d": 71, "La 4f": 14, "Te 5p": 7, "S 3p": 1, "the rest": 7}, "shares_of_the_highest_filled_state_percent": {"Te 5p": 71, "S 3p": 16, "La 4f": 5, "La 5d": 5, "the rest": 3}, "shares_of_the_lowest_empty_state_percent": {"La 5d": 74, "La 4f": 10, "Te 5p": 7, "S 3p": 1, "the rest": 8}}, "ground_state": {"method": "r²SCAN+rVV10", "program": "our DFT code", "energy_above_hull_meV_per_atom": 41, "magnetic_order": "none"}, "notes_on_the_results": {"notes": ["Part of La 5d lies far down, among the s bands, which pull its lower mark down to −9.6 eV, and can pull its centre too, which comes out at −2.67 eV, so neither is given as a value."]}, "run_times": {"this_property": ["Our DFT code, r²SCAN+rVV10 single point with density of states (10 atoms, 108 k-points, 1,183-point k-mesh for the density of states): 71 s on 16 vCPUs (AMD EPYC)."]}}